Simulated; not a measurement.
{"formula": "Pm3SmO6", "space_group": "R-3", "property": "relaxed structure and formation energy", "method": {"name": "r²SCAN", "program": "our DFT code", "known_error": "On compounds of trivalent lanthanides with 4f in the core in our tests, it missed measured volumes by 1.5% and five formation enthalpies by 0.1 eV per atom on average. Its competing phases and elements may have used any of our builds. Put on one zero, their energies agreed within 0.13 meV per atom in nine of ten, but about one magnetic run in fifty ended in another state."}, "notes": ["A learned potential took the relaxation's first steps, and DFT finished it. No distortion of lower symmetry was looked for, except any that an order of spins or orbitals brings, so the crystal may be unstable against one.", "The hull is built from a list of measured and predicted phases of these elements, in the same method. Most of those were relaxed by a learned potential and then loosely by DFT, which in a few left the potential's cell as it was.", "The density takes Pm's mass number as 145.", "A label such as Sm1 counts that element's sites, in the structure's order.", "The formation energy is relative to double hcp Pm, rhombohedral Sm and O₂ molecules.", "Pm and Sm are calculated as trivalent, with their 4f electrons held in the core, so those moments and levels are left out. Their PAW files are pslibrary's, regenerated with an added f projector that was set by agreement with VASP.", "Holding 4f in the core leaves false steps in formation energy from one lanthanide to the next. In our tests against measurement, and relative to La₂O₃, the sesquioxides in plain r²SCAN are bound too weakly by 0.4 eV for each Pr, 0.25 for Nd and 0.1 for Sm, and too strongly by up to 0.1 for Tb to Er and 0.2 for Tm. Gd's and Lu's, with 4f in the valence, are 0.15 and 0.2 too weak on that scale. The steps are smaller in alloys. The energy above the hull mostly cancels these steps. A frozen 4f shell overstates the lanthanides' contraction. In our r²SCAN tests against measured cells, insulators' volumes were typically 2% too large with Pr or Nd and 1 to 2% too small with Dy to Tm, against 0.5% too large with Y, La or Lu. Sm's empty 4f level may really lie below the conduction band, and narrow the gap.", "Promethium has no stable isotope, so this crystal is radioactive.", "The gap in r²SCAN is usually too narrow, unless a real 4f level lies inside it."], "values": {"formation_energy_eV_per_atom": -3.669, "energy_above_hull_meV_per_atom": 19, "band_gap_eV": 4.28, "gap_is_direct": true, "least_direct_gap_eV": 4.28, "density_g_per_cm3": 6.77, "volume_Å3_per_atom": 16.71, "magnetic_order_without_4f_moments": "none", "dimensions_of_bonding": 3, "is_polar": false, "nearest_neighbours_Å": {"Pm–O": 2.3, "Sm–O": 2.31}, "neighbours": {"Pm": "6 O at 2.30 to 2.45 Å", "Sm1": "6 O at 2.31 Å [SmO₆ octahedron, angles 81 to 99°]", "Sm2": "6 O at 2.34 Å [SmO₆ octahedron, angles 81 to 99°]", "O1": "3 Pm (1 at 2.30, 1 at 2.44 and 1 at 2.45 Å) and 1 Sm at 2.34 Å", "O2": "1 Sm at 2.31 Å and 3 Pm (1 at 2.34, 1 at 2.38 and 1 at 2.40 Å)"}, "shortest_distances_of_other_pairs_Å": {"Pm–Sm": 3.49, "Pm–Pm": 3.63}, "lowest_mixture_of_other_formulas": [{"formula": "Pm2O3", "space_group": "Ia-3", "share_of_atoms": 0.75, "formation_energy_eV_per_atom": -3.675, "structure_is_from": "the Materials Project"}, {"formula": "Sm2O3", "space_group": "Ia-3", "share_of_atoms": 0.25, "formation_energy_eV_per_atom": -3.729, "structure_is_from": "the Materials Project"}], "energy_above_that_mixture_meV_per_atom": 19}, "structure": {"cell": {"a": 9.952, "c": 11.689}, "sites": [["Pm", "18f", 0.0379, 0.2653, 0.2104], ["Sm", "3a", 0, 0, 0], ["Sm", "3b", 0, 0, 0.5], ["O", "18f", 0.0266, 0.2189, 0.4043], ["O", "18f", 0.028, 0.1868, 0.8699]], "relaxed_in": "r²SCAN", "before_relaxation": {"source": "a calculated one from the Alexandria database", "space_group": "R-3", "cell": {"a": 9.993, "c": 11.741}, "sites": [["Pm", "18f", 0.0379, 0.2652, 0.2107], ["Sm", "3a", 0, 0, 0], ["Sm", "3b", 0, 0, 0.5], ["O", "18f", 0.0273, 0.2194, 0.4042], ["O", "18f", 0.028, 0.187, 0.8697]]}}, "notes_on_the_results": {"notes": ["Through its 6 O, Pm shares edges with 4 Pm and 2 Sm, and corners with 4 Pm (Pm–O–Pm 125 to 127°) and 2 Sm. Through its 6 O, each Sm shares edges with 6 Pm, and corners with 6 Pm.", "Another structure of this formula, one built by analogy in space group P1, lies 19 meV per atom below the crystal. That structure has a formation energy of −3.688 eV per atom and 16.7 Å³ per atom, and is listed with 40 atoms in its primitive cell. On its own mesh of k-points, that structure's gap is 4.2 eV in r²SCAN.", "No moments survive from a start with parallel spins.", "The band gap is direct, at Γ."]}, "run_times": {"relaxation_and_ground_state": ["The learned potential PET-OMat, first guess at the structure, which DFT may not use (20 atoms): 7 s on 4 vCPUs (AMD EPYC).", "Our DFT code, r²SCAN single point (20 atoms, 32 k-points, spin-polarised): 19 s on 4 vCPUs (Intel Xeon).", "Our DFT code, r²SCAN single point (20 atoms, 128 k-points): 5 s on 16 vCPUs (AMD EPYC).", "Our DFT code, r²SCAN relaxation (20 atoms, 32 k-points, 5 steps): 8 s on 16 vCPUs (Intel Xeon).", "Our DFT code, r²SCAN single point with band energies (20 atoms, 32 k-points, bands at 55 k-points): 8 s on 16 vCPUs (Intel Xeon).", "Our DFT code, r²SCAN single point with band energies (20 atoms, 32 k-points, bands at 4 k-points): 10 s on 4 vCPUs (Intel Xeon).", "Together these used 8.0 vCPU-minutes."]}}